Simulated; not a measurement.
{"series": "The ions of IrI(CO)ₙ, in the gas", "what_changes": "the number of CO ligands, n", "about": "These values are gathered from the members' own records, and the series may have further members that aren't given here. A pair of members is compared in the methods that have both. The methods disagree on it if two put it in opposite orders, each by more than any stated margin, and it's otherwise too close to tell if one is within that margin. Signs are counted likewise. A percentage is null where the mean size is within the margin. Agreement between methods doesn't show that they're right.", "quantities": [{"quantity": "the vertical ionisation energy, in eV", "methods_and_checks": ["Single points in PySCF, in a triple-zeta basis with diffuse functions (quadruple zeta for CCSD(T)), on ωB97X-D3(BJ) structures, with a shared spin–orbit shift and, unless the value is vertical, zero-point energy. A member may never have been made. The check that follows covers only the members that are marked as within it. On 24 measured vertical ionisation energies of transition metals' compounds (d⁰ and d¹⁰ halides and oxides, metallocenes and two carbonyls), ωB97M-V is off by a mean of 0.22 eV (2.3%), which passes the limit of 5% that was set beforehand, as do its trends."], "members": [{"member": "IrI", "ωB97M-V": 8.59, "PBE0-D3(BJ)": 8.44, "r²SCAN-D4": 8.39, "B2GP-PLYP-D3(BJ)": 8.46, "CCSD(T)": 8.41}, {"member": "IrI(CO)", "note": "The methods disagree on the spin of IrI(CO): the singlet is lower in B2GP-PLYP-D3(BJ), by up to 0.19 eV. The relaxed IrI(CO) is taken as the triplet in every method.", "ωB97M-V": 8.8, "PBE0-D3(BJ)": 8.82, "r²SCAN-D4": 8.83, "B2GP-PLYP-D3(BJ)": 8.84, "CCSD(T)": 8.84}, {"member": "IrI(CO)2", "ωB97M-V": 9.18, "PBE0-D3(BJ)": 9.17, "r²SCAN-D4": 9.1, "B2GP-PLYP-D3(BJ)": 9.37, "CCSD(T)": 9.3}, {"member": "IrI(CO)3", "ωB97M-V": 8.64, "PBE0-D3(BJ)": 8.66, "r²SCAN-D4": 8.65, "B2GP-PLYP-D3(BJ)": 8.68, "CCSD(T)": 8.65}], "agreement": {"margin": 0.05, "all methods": {"on_each_member's_sign": {"agree": 4, "disagree": 0}, "on_each_pair's_order": {"agree": 5, "disagree": 0, "too_close_to_tell": 1}}, "PBE0-D3(BJ) against ωB97M-V": {"on_each_member's_sign": {"agree": 4, "disagree": 0}, "on_each_pair's_order": {"agree": 5, "disagree": 0, "too_close_to_tell": 1}, "mean_difference": -0.03, "mean_absolute_difference_as_percent_of_the_mean_size": 0.6, "mean_absolute_difference_in_changes_between_members_as_percent_of_their_mean_size": 28.0}, "r²SCAN-D4 against ωB97M-V": {"on_each_member's_sign": {"agree": 4, "disagree": 0}, "on_each_pair's_order": {"agree": 5, "disagree": 0, "too_close_to_tell": 1}, "mean_difference": -0.06, "mean_absolute_difference_as_percent_of_the_mean_size": 0.9, "mean_absolute_difference_in_changes_between_members_as_percent_of_their_mean_size": 40.4}, "B2GP-PLYP-D3(BJ) against ωB97M-V": {"on_each_member's_sign": {"agree": 4, "disagree": 0}, "on_each_pair's_order": {"agree": 5, "disagree": 0, "too_close_to_tell": 1}, "mean_difference": 0.035, "mean_absolute_difference_as_percent_of_the_mean_size": 1.1, "mean_absolute_difference_in_changes_between_members_as_percent_of_their_mean_size": 49.7}, "CCSD(T) against ωB97M-V": {"on_each_member's_sign": {"agree": 4, "disagree": 0}, "on_each_pair's_order": {"agree": 5, "disagree": 0, "too_close_to_tell": 1}, "mean_difference": -0.0025, "mean_absolute_difference_as_percent_of_the_mean_size": 1.0, "mean_absolute_difference_in_changes_between_members_as_percent_of_their_mean_size": 48.2}}}, {"quantity": "the adiabatic ionisation energy, in eV", "methods_and_checks": ["Single points in PySCF, in a triple-zeta basis with diffuse functions (quadruple zeta for CCSD(T)), on ωB97X-D3(BJ) structures, with a shared spin–orbit shift and, unless the value is vertical, zero-point energy. A member may never have been made. Each ion has the lowest form that any start reached. Other isomers weren't searched for, and may lie lower. The check that follows covers only the members that are marked as within it. On 23 measured adiabatic ionisation energies of transition metals' compounds (small oxides, carbonyls, Cp compounds and three monofluorides), ωB97M-V is off by a mean of 0.22 eV (2.9%), which passes the limit of 5% that was set beforehand, as do its trends."], "members": [{"member": "IrI", "note": "The spin–orbit shift, which is only rough for a transition metal's ions, is 0.12 eV for this value. With the spin–orbit shift, which the relaxation lacks, the relaxed IrI⁺ is 0.06 eV higher than at the neutral's structure, so it may not be the lowest form.", "ωB97M-V": 8.65, "PBE0-D3(BJ)": 8.51, "r²SCAN-D4": 8.46, "B2GP-PLYP-D3(BJ)": 8.51, "CCSD(T)": 8.49}, {"member": "IrI(CO)", "note": "The methods disagree on the spin of IrI(CO): the singlet is lower in B2GP-PLYP-D3(BJ), by up to 0.19 eV. The relaxed IrI(CO) is taken as the triplet in every method.", "ωB97M-V": 8.77, "PBE0-D3(BJ)": 8.65, "r²SCAN-D4": 8.59, "B2GP-PLYP-D3(BJ)": 8.54, "CCSD(T)": 8.54}, {"member": "IrI(CO)2", "ωB97M-V": 8.87, "PBE0-D3(BJ)": 8.92, "r²SCAN-D4": 8.92, "B2GP-PLYP-D3(BJ)": 9.08, "CCSD(T)": 9.0}, {"member": "IrI(CO)3", "ωB97M-V": 8.58, "PBE0-D3(BJ)": 8.62, "r²SCAN-D4": 8.64, "B2GP-PLYP-D3(BJ)": 8.77, "CCSD(T)": 8.66}], "agreement": {"margin": 0.05, "all methods": {"on_each_member's_sign": {"agree": 4, "disagree": 0}, "on_each_pair's_order": {"agree": 3, "disagree": 2, "too_close_to_tell": 1}}, "PBE0-D3(BJ) against ωB97M-V": {"on_each_member's_sign": {"agree": 4, "disagree": 0}, "on_each_pair's_order": {"agree": 4, "disagree": 1, "too_close_to_tell": 1}, "mean_difference": -0.0425, "mean_absolute_difference_as_percent_of_the_mean_size": 1.0, "mean_absolute_difference_in_changes_between_members_as_percent_of_their_mean_size": 73.7}, "r²SCAN-D4 against ωB97M-V": {"on_each_member's_sign": {"agree": 4, "disagree": 0}, "on_each_pair's_order": {"agree": 4, "disagree": 1, "too_close_to_tell": 1}, "mean_difference": -0.065, "mean_absolute_difference_as_percent_of_the_mean_size": 1.4, "mean_absolute_difference_in_changes_between_members_as_percent_of_their_mean_size": 99.0}, "B2GP-PLYP-D3(BJ) against ωB97M-V": {"on_each_member's_sign": {"agree": 4, "disagree": 0}, "on_each_pair's_order": {"agree": 3, "disagree": 2, "too_close_to_tell": 1}, "mean_difference": 0.0075, "mean_absolute_difference_as_percent_of_the_mean_size": 2.2, "mean_absolute_difference_in_changes_between_members_as_percent_of_their_mean_size": 166.7}, "CCSD(T) against ωB97M-V": {"on_each_member's_sign": {"agree": 4, "disagree": 0}, "on_each_pair's_order": {"agree": 3, "disagree": 2, "too_close_to_tell": 1}, "mean_difference": -0.045, "mean_absolute_difference_as_percent_of_the_mean_size": 1.7, "mean_absolute_difference_in_changes_between_members_as_percent_of_their_mean_size": 133.3}}}, {"quantity": "the adiabatic electron affinity, in eV", "methods_and_checks": ["Single points in PySCF, in a triple-zeta basis with diffuse functions (quadruple zeta for CCSD(T)), on ωB97X-D3(BJ) structures, with a shared spin–orbit shift and, unless the value is vertical, zero-point energy. A member may never have been made. Each ion has the lowest form that any start reached. Other isomers weren't searched for, and may lie lower. The check that follows covers only the members that are marked as within it. On 36 measured adiabatic electron affinities of transition metals' compounds (mostly oxides and carbonyls, with only two halides), ωB97M-V is off by a mean of 0.20 eV (9.8%), which passes the limit of 12% that was set beforehand, as do its trends."], "members": [{"member": "IrI", "note": "The doublet of IrI⁻ lies too close to its quartet to be sure of its spin.", "ωB97M-V": 1.87, "PBE0-D3(BJ)": 1.93, "r²SCAN-D4": 2.04, "B2GP-PLYP-D3(BJ)": 1.94, "CCSD(T)": 2.02}, {"member": "IrI(CO)", "note": "The methods disagree on the spin of IrI(CO): the singlet is lower in B2GP-PLYP-D3(BJ), by up to 0.19 eV. The relaxed IrI(CO) is taken as the triplet in every method.", "ωB97M-V": 3.22, "PBE0-D3(BJ)": 3.22, "r²SCAN-D4": 3.27, "B2GP-PLYP-D3(BJ)": 3.53, "CCSD(T)": 3.45}, {"member": "IrI(CO)2", "ωB97M-V": 2.24, "PBE0-D3(BJ)": 2.25, "r²SCAN-D4": 2.31, "B2GP-PLYP-D3(BJ)": 2.31, "CCSD(T)": 2.24}, {"member": "IrI(CO)3", "ωB97M-V": 1.71, "PBE0-D3(BJ)": 1.88, "r²SCAN-D4": 2.02, "B2GP-PLYP-D3(BJ)": 1.8, "CCSD(T)": 1.7}], "agreement": {"margin": 0.05, "all methods": {"on_each_member's_sign": {"agree": 4, "disagree": 0}, "on_each_pair's_order": {"agree": 5, "disagree": 0, "too_close_to_tell": 1}}, "PBE0-D3(BJ) against ωB97M-V": {"on_each_member's_sign": {"agree": 4, "disagree": 0}, "on_each_pair's_order": {"agree": 5, "disagree": 0, "too_close_to_tell": 1}, "mean_difference": 0.06, "mean_absolute_difference_as_percent_of_the_mean_size": 2.7, "mean_absolute_difference_in_changes_between_members_as_percent_of_their_mean_size": 11.4}, "r²SCAN-D4 against ωB97M-V": {"on_each_member's_sign": {"agree": 4, "disagree": 0}, "on_each_pair's_order": {"agree": 5, "disagree": 0, "too_close_to_tell": 1}, "mean_difference": 0.15, "mean_absolute_difference_as_percent_of_the_mean_size": 6.6, "mean_absolute_difference_in_changes_between_members_as_percent_of_their_mean_size": 18.0}, "B2GP-PLYP-D3(BJ) against ωB97M-V": {"on_each_member's_sign": {"agree": 4, "disagree": 0}, "on_each_pair's_order": {"agree": 6, "disagree": 0}, "mean_difference": 0.135, "mean_absolute_difference_as_percent_of_the_mean_size": 6.0, "mean_absolute_difference_in_changes_between_members_as_percent_of_their_mean_size": 15.1}, "CCSD(T) against ωB97M-V": {"on_each_member's_sign": {"agree": 4, "disagree": 0}, "on_each_pair's_order": {"agree": 6, "disagree": 0}, "mean_difference": 0.0925, "mean_absolute_difference_as_percent_of_the_mean_size": 4.3, "mean_absolute_difference_in_changes_between_members_as_percent_of_their_mean_size": 17.8}}}, {"quantity": "the peak of the total cross section for ionisation by electrons, in Å²", "methods_and_checks": ["The binary-encounter-Bethe (BEB) model, on PySCF's Hartree–Fock orbitals with its threshold moved to DFT's ionisation energy, or on G₀W₀'s levels from ωB97X-D3(BJ). Both have core potentials beyond Ne. On 1 measured peak cross section of a transition metal's compound, BEB on Hartree–Fock's levels is off by 0.30 Å² (2.0%), but that is too few to judge."], "members": [{"member": "IrI", "BEB on Hartree–Fock's levels": 11.8, "BEB on G₀W₀'s levels": 13.3}, {"member": "IrI(CO)", "note": "The methods disagree on the spin of IrI(CO): the singlet is lower in B2GP-PLYP-D3(BJ), by up to 0.19 eV. The relaxed IrI(CO) is taken as the triplet in every method.", "BEB on Hartree–Fock's levels": 13.2, "BEB on G₀W₀'s levels": 14.9}, {"member": "IrI(CO)2", "BEB on Hartree–Fock's levels": 15.0, "BEB on G₀W₀'s levels": 17.2}, {"member": "IrI(CO)3", "BEB on Hartree–Fock's levels": 17.6, "BEB on G₀W₀'s levels": 20.5}], "agreement": {"BEB on G₀W₀'s levels against BEB on Hartree–Fock's levels": {"on_each_member's_sign": {"agree": 4, "disagree": 0}, "on_each_pair's_order": {"agree": 6, "disagree": 0}, "mean_difference": 2.07, "mean_absolute_difference_as_percent_of_the_mean_size": 14.4, "mean_absolute_difference_in_changes_between_members_as_percent_of_their_mean_size": 24.5}}}, {"quantity": "the mean static electronic polarisability, in Å³", "methods_and_checks": ["ωB97M-V without its VV10 term, in PySCF, with all electrons in x2c-TZVPPall and diffuse functions. The polarisability is the electronic part alone, from the dipole in small static fields. The check that follows covers only the members that are marked as within it. On 16 measured polarisabilities (of hydrides, halides, three metallocenes and OsO4), ωB97M-V is off by a mean of 0.31 Å³ (3.6%), which passes the limit of 6% that was set beforehand, as do its trends."], "members": [{"member": "IrI", "ωB97M-V": 11.4}, {"member": "IrI(CO)", "note": "The methods disagree on the spin of IrI(CO): the singlet is lower in B2GP-PLYP-D3(BJ), by up to 0.19 eV. The relaxed IrI(CO) is taken as the triplet in every method.", "ωB97M-V": 13.9}, {"member": "IrI(CO)2", "ωB97M-V": 15.6}, {"member": "IrI(CO)3", "ωB97M-V": 17.8}]}]}